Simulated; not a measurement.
{"formula": "PtTeSe", "space_group": "P2_1/m", "property": "relaxed structure and formation energy", "method": {"name": "r²SCAN+rVV10", "program": "our DFT code", "known_error": "On layered crystals in our tests, it missed measured formation enthalpies by 0.08 eV per atom and volumes by 1.9% on average. Its competing phases and elements may have used any of our builds. Put on one zero, their energies agreed within 0.13 meV per atom in nine of ten, but about one magnetic run in fifty ended in another state."}, "notes": ["A learned potential took the relaxation's first steps, and DFT finished it. No distortion of lower symmetry was looked for, except any that an order of spins or orbitals brings, so the crystal may be unstable against one.", "The values with spin–orbit coupling rest on a further run, with no atom moved. All the others leave it out. In our tests on six compounds, our DFT code and VASP differed by 0.01 eV per atom on average in the coupling's effect on the formation energy.", "The hull is built from a list of measured and predicted phases of these elements, in the same method. Most of those were relaxed by a learned potential and then loosely by DFT, which in a few left the potential's cell as it was.", "In our tests the cohesive energies of 22 transition metals missed by 0.4 eV per atom on average, and a compound carries its elements' errors in proportion.", "The states at the Fermi level are averaged over about 0.1 eV.", "The formation energy is relative to fcc Pt, trigonal Te and trigonal Se."], "values": {"formation_energy_eV_per_atom": -0.416, "energy_above_hull_meV_per_atom": 19, "cohesive_energy_eV_per_atom": 4.19, "band_gap_eV": 0.0, "states_at_fermi_level_per_eV_per_atom": 0.32, "unenhanced_sommerfeld_coefficient_mJ_per_K2_per_mol_of_atoms": 0.75, "density_g_per_cm3": 9.68, "volume_Å3_per_atom": 22.96, "magnetic_order": "none", "formation_energy_with_spin_orbit_eV_per_atom": -0.398, "band_gap_with_spin_orbit_eV": 0.0, "states_at_fermi_level_with_spin_orbit_per_eV_per_atom": 0.32, "dimensions_of_bonding": 2, "is_polar": false, "nearest_neighbours_Å": {"Pt–Se": 2.54, "Pt–Te": 2.65}, "neighbours": {"Pt": "3 Se (1 at 2.54 and 2 at 2.57 Å) and 3 Te (2 at 2.65 and 1 at 2.67 Å) [PtSe₃Te₃ octahedron, angles 83 to 99°]", "Te": "3 Pt (2 at 2.65 and 1 at 2.67 Å)", "Se": "3 Pt (1 at 2.54 and 2 at 2.57 Å)"}, "shortest_distances_of_other_pairs_Å": {"Pt–Pt": 3.79}, "lowest_mixture_of_other_formulas": [{"formula": "PtSe2", "space_group": "P-3m1", "share_of_atoms": 0.5, "formation_energy_eV_per_atom": -0.443, "structure_is_from": "the Materials Project"}, {"formula": "PtTe2", "space_group": "P-3m1", "share_of_atoms": 0.5, "formation_energy_eV_per_atom": -0.427, "structure_is_from": "the Materials Project"}], "energy_above_that_mixture_meV_per_atom": 19}, "structure": {"cell": {"a": 5.243, "b": 3.901, "c": 6.735, "beta": 90.54}, "sites": [["Pt", "2e", 0.0052, 0.25, 0.2417], ["Te", "2e", 0.2576, 0.25, 0.5886], ["Se", "2e", 0.7514, 0.25, 0.9178]], "relaxed_in": "r²SCAN+rVV10", "before_relaxation": {"source": "a calculated one from the Alexandria database", "space_group": "P2_1/m", "cell": {"a": 5.35, "b": 3.95, "c": 6.812, "beta": 90.56}, "sites": [["Pt", "2e", 0.0037, 0.25, 0.2418], ["Te", "2e", 0.2544, 0.25, 0.5877], ["Se", "2e", 0.7575, 0.25, 0.9163]]}}, "notes_on_the_results": {"notes": ["Through its 3 Te and 3 Se, Pt shares edges with 6 Pt.", "The strongest bonds, judged by their lengths, form layers, and the shortest contact between those is Te–Se at 3.39 Å.", "Another structure of this formula, one from the Materials Project in space group P3m1, lies 4 meV per atom below the crystal, which counts as a tie, and has nearly the same volume.", "No lower state came from starting with parallel spins."]}, "run_times": {"relaxation_and_ground_state": ["The learned potential PET-MAD, first guess at the structure, which DFT may not use (6 atoms): 10 s on 4 vCPUs (Intel Xeon).", "Our DFT code, r²SCAN+rVV10 single point, 4 runs (6 atoms): from 11 s (224 k-points, light settings) to 20 s (224 k-points, spin-polarised, light settings) on 4 vCPUs (AMD EPYC), summing to 61 s.", "Our DFT code, r²SCAN+rVV10 relaxation, 3 runs (6 atoms): from 10 s (280 k-points, 2 steps) to 22 s (630 k-points, 7 steps) on 16 vCPUs (AMD EPYC), summing to 50 s.", "Our DFT code, r²SCAN+rVV10 single point with band energies (6 atoms, 300 k-points, bands at 434 k-points): 11 s on 16 vCPUs (AMD EPYC).", "Our DFT code, r²SCAN+rVV10 single point with density of states (6 atoms, 144 k-points, 1,152-point k-mesh for the density of states): 8 s on 16 vCPUs (AMD EPYC).", "Our DFT code, r²SCAN+rVV10+SOC single point with density of states (6 atoms, 144 k-points, 1,152-point k-mesh for the density of states): 26 s on 16 vCPUs (AMD EPYC).", "Together these used 30 vCPU-minutes."]}}